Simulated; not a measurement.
{"series": "On HfF₄(100), a compound of Al hands one Cl to one Hf atom, and leaves with one of the surface's halogen atoms", "what_changes": "the ligands that stay", "about": "These values are gathered from the members' own records, and the series may have further members that aren't given here. A pair of members is compared in the methods that have both. The methods disagree on it if two put it in opposite orders, each by more than any stated margin, and it's otherwise too close to tell if one is within that margin. Signs are counted likewise. A percentage is null where the mean size is within the margin. Agreement between methods doesn't show that they're right.", "quantities": [{"quantity": "the barrier from the lowest earlier minimum on the surface to the saddle, in eV", "methods_and_checks": ["A model of a step in thermal atomic layer etching. Materials and reagents are varied systematically, so this pair needn't be a known or workable etch. A star marks what is bound to the surface. Each gas is the one written molecule, though some would condense or form dimers, as those of Al and Ga do strongly. Plane-wave PAW DFT on slabs in the DFT code, with no zero-point terms. A learned potential proposed the structures, r²SCAN+rVV10 converged them, and any other method is a single point on those. This sort missed our check against the temperatures at which chlorosilanes begin to exchange Cl for F on fluoride powders, which tests only an order. Over 14 cases, the path's highest point over the free reagent in r²SCAN+rVV10 put 16 of 22 like pairs (73%) in the measured order, where the mark was 75% and chance gives 50%. No other reagent or sort of surface was tested. Si(CH₃)₄, which doesn't react, lay above SiCl₄ on 5 of the 5 fluorides that have both values, where the mark was 5 of 6. No single step's measured barrier was found. RPBE has no dispersion term, so can put a state that dispersion binds, as it does a large adsorbed molecule, far too high. The methods' agreement is therefore also counted without it. A search with twice the effort and another seed led DFT to a highest saddle or a product over 0.1 eV lower in 8 of 28 repeated cases (by up to 1.19 eV), and to another sort of outcome in 3. On bare oxides alone, it found a lower one in 4 of 7. "], "members": [{"member": "AlCl(CH₃)₂", "note": "F* + AlCl(CH₃)₂ → Cl* + AlF(CH₃)₂. Al goes to a terminal F of the same Hf atom. The Al–F bond is already made at the path's start, and its forming may have a barrier. In r²SCAN+rVV10 this path's own products lie 1.6 eV above the saddle.", "r²SCAN+rVV10": 0.29, "HSE06-D3(BJ)": 0.29, "rev-vdW-DF2": 0.22, "RPBE": 0.16, "ωB97M-V": 0.23}, {"member": "AlCl₂(CH₃)", "note": "F* + AlCl₂(CH₃) → Cl* + AlFCl(CH₃). Al goes to a terminal F of the same Hf atom. In r²SCAN+rVV10 this path's own products lie 1.5 eV above the saddle. Its own record lists a doubt.", "r²SCAN+rVV10": 0.29, "HSE06-D3(BJ)": 0.29, "rev-vdW-DF2": 0.25, "RPBE": 0.28, "ωB97M-V": 0.26}, {"member": "AlCl₃", "note": "F* + AlCl₃ → Cl* + AlFCl₂. Al goes to a terminal F of the same Hf atom. In r²SCAN+rVV10 this path's own products lie 1.5 eV above the saddle.", "r²SCAN+rVV10": 0.33, "HSE06-D3(BJ)": 0.33, "rev-vdW-DF2": 0.34, "RPBE": 0.34, "ωB97M-V": 0.34}], "agreement": {"margin": 0.03, "all methods but RPBE": {"on_each_member's_sign": {"agree": 3, "disagree": 0}, "on_each_pair's_order": {"agree": 2, "disagree": 0, "too_close_to_tell": 1}}, "all methods": {"on_each_member's_sign": {"agree": 3, "disagree": 0}, "on_each_pair's_order": {"agree": 2, "disagree": 0, "too_close_to_tell": 1}}, "HSE06-D3(BJ) against r²SCAN+rVV10": {"on_each_member's_sign": {"agree": 3, "disagree": 0}, "on_each_pair's_order": {"agree": 2, "disagree": 0, "too_close_to_tell": 1}, "mean_difference": 0.0, "mean_absolute_difference_as_percent_of_the_mean_size": 0.0, "mean_absolute_difference_in_changes_between_members_as_percent_of_their_mean_size": null}, "rev-vdW-DF2 against r²SCAN+rVV10": {"on_each_member's_sign": {"agree": 3, "disagree": 0}, "on_each_pair's_order": {"agree": 2, "disagree": 0, "too_close_to_tell": 1}, "mean_difference": -0.0333, "mean_absolute_difference_as_percent_of_the_mean_size": 13.2, "mean_absolute_difference_in_changes_between_members_as_percent_of_their_mean_size": null}, "ωB97M-V against r²SCAN+rVV10": {"on_each_member's_sign": {"agree": 3, "disagree": 0}, "on_each_pair's_order": {"agree": 2, "disagree": 0, "too_close_to_tell": 1}, "mean_difference": -0.0267, "mean_absolute_difference_as_percent_of_the_mean_size": 11.0, "mean_absolute_difference_in_changes_between_members_as_percent_of_their_mean_size": null}, "RPBE against r²SCAN+rVV10": {"on_each_member's_sign": {"agree": 3, "disagree": 0}, "on_each_pair's_order": {"agree": 2, "disagree": 0, "too_close_to_tell": 1}, "mean_difference": -0.0433, "mean_absolute_difference_as_percent_of_the_mean_size": 16.5, "mean_absolute_difference_in_changes_between_members_as_percent_of_their_mean_size": null}}}, {"quantity": "the largest rise on the whole way from the reactants to the products, any desorption included, in eV", "methods_and_checks": ["A model of a step in thermal atomic layer etching. Materials and reagents are varied systematically, so this pair needn't be a known or workable etch. A star marks what is bound to the surface. Each gas is the one written molecule, though some would condense or form dimers, as those of Al and Ga do strongly. Plane-wave PAW DFT on slabs in the DFT code, with no zero-point terms. A learned potential proposed the structures, r²SCAN+rVV10 converged them, and any other method is a single point on those. This sort missed our check against the temperatures at which chlorosilanes begin to exchange Cl for F on fluoride powders, which tests only an order. Over 14 cases, the path's highest point over the free reagent in r²SCAN+rVV10 put 16 of 22 like pairs (73%) in the measured order, where the mark was 75% and chance gives 50%. No other reagent or sort of surface was tested. Si(CH₃)₄, which doesn't react, lay above SiCl₄ on 5 of the 5 fluorides that have both values, where the mark was 5 of 6. No single step's measured barrier was found. RPBE has no dispersion term, so can put a state that dispersion binds, as it does a large adsorbed molecule, far too high. The methods' agreement is therefore also counted without it. A search with twice the effort and another seed led DFT to a highest saddle or a product over 0.1 eV lower in 8 of 28 repeated cases (by up to 1.19 eV), and to another sort of outcome in 3. On bare oxides alone, it found a lower one in 4 of 7. "], "members": [{"member": "AlCl(CH₃)₂", "note": "F* + AlCl(CH₃)₂ → Cl* + AlF(CH₃)₂. Al goes to a terminal F of the same Hf atom. The Al–F bond is already made at the path's start, and its forming may have a barrier. In r²SCAN+rVV10 this path's own products lie 1.6 eV above the saddle. In r²SCAN+rVV10 it is the leaving molecule's desorption (with any later settling of the surface), after the exchange, from the most strongly bound state that a separate search found, into which no path was calculated. Along the path alone it's 1.87 eV.", "r²SCAN+rVV10": 2.06, "HSE06-D3(BJ)": 1.91, "rev-vdW-DF2": 1.6, "RPBE": 0.48, "ωB97M-V": 2.02}, {"member": "AlCl₂(CH₃)", "note": "F* + AlCl₂(CH₃) → Cl* + AlFCl(CH₃). Al goes to a terminal F of the same Hf atom. In r²SCAN+rVV10 this path's own products lie 1.5 eV above the saddle. Its own record lists a doubt.", "r²SCAN+rVV10": 2.05, "HSE06-D3(BJ)": 1.83, "rev-vdW-DF2": 1.53, "RPBE": 0.4, "ωB97M-V": 2.03}, {"member": "AlCl₃", "note": "F* + AlCl₃ → Cl* + AlFCl₂. Al goes to a terminal F of the same Hf atom. In r²SCAN+rVV10 this path's own products lie 1.5 eV above the saddle. In r²SCAN+rVV10 it is the leaving molecule's desorption (with any later settling of the surface), after the exchange, from the most strongly bound state that a separate search found, into which no path was calculated. Along the path alone it's 2.04 eV.", "r²SCAN+rVV10": 2.22, "HSE06-D3(BJ)": 2.0, "rev-vdW-DF2": 1.7, "RPBE": 0.53, "ωB97M-V": 2.18}], "agreement": {"margin": 0.03, "all methods but RPBE": {"on_each_member's_sign": {"agree": 3, "disagree": 0}, "on_each_pair's_order": {"agree": 2, "disagree": 0, "too_close_to_tell": 1}}, "all methods": {"on_each_member's_sign": {"agree": 3, "disagree": 0}, "on_each_pair's_order": {"agree": 2, "disagree": 0, "too_close_to_tell": 1}}, "HSE06-D3(BJ) against r²SCAN+rVV10": {"on_each_member's_sign": {"agree": 3, "disagree": 0}, "on_each_pair's_order": {"agree": 2, "disagree": 0, "too_close_to_tell": 1}, "mean_difference": -0.197, "mean_absolute_difference_as_percent_of_the_mean_size": 9.3, "mean_absolute_difference_in_changes_between_members_as_percent_of_their_mean_size": 41.2}, "rev-vdW-DF2 against r²SCAN+rVV10": {"on_each_member's_sign": {"agree": 3, "disagree": 0}, "on_each_pair's_order": {"agree": 2, "disagree": 0, "too_close_to_tell": 1}, "mean_difference": -0.5, "mean_absolute_difference_as_percent_of_the_mean_size": 23.7, "mean_absolute_difference_in_changes_between_members_as_percent_of_their_mean_size": 35.3}, "ωB97M-V against r²SCAN+rVV10": {"on_each_member's_sign": {"agree": 3, "disagree": 0}, "on_each_pair's_order": {"agree": 2, "disagree": 0, "too_close_to_tell": 1}, "mean_difference": -0.0333, "mean_absolute_difference_as_percent_of_the_mean_size": 1.6, "mean_absolute_difference_in_changes_between_members_as_percent_of_their_mean_size": 11.8}, "RPBE against r²SCAN+rVV10": {"on_each_member's_sign": {"agree": 3, "disagree": 0}, "on_each_pair's_order": {"agree": 2, "disagree": 0, "too_close_to_tell": 1}, "mean_difference": -1.64, "mean_absolute_difference_as_percent_of_the_mean_size": 77.7, "mean_absolute_difference_in_changes_between_members_as_percent_of_their_mean_size": 64.7}}}, {"quantity": "the saddle's energy from the gas, in eV", "methods_and_checks": ["A model of a step in thermal atomic layer etching. Materials and reagents are varied systematically, so this pair needn't be a known or workable etch. A star marks what is bound to the surface. Each gas is the one written molecule, though some would condense or form dimers, as those of Al and Ga do strongly. Plane-wave PAW DFT on slabs in the DFT code, with no zero-point terms. A learned potential proposed the structures, r²SCAN+rVV10 converged them, and any other method is a single point on those. This sort missed our check against the temperatures at which chlorosilanes begin to exchange Cl for F on fluoride powders, which tests only an order. Over 14 cases, the path's highest point over the free reagent in r²SCAN+rVV10 put 16 of 22 like pairs (73%) in the measured order, where the mark was 75% and chance gives 50%. No other reagent or sort of surface was tested. Si(CH₃)₄, which doesn't react, lay above SiCl₄ on 5 of the 5 fluorides that have both values, where the mark was 5 of 6. No single step's measured barrier was found. RPBE has no dispersion term, so can put a state that dispersion binds, as it does a large adsorbed molecule, far too high. The methods' agreement is therefore also counted without it. A search with twice the effort and another seed led DFT to a highest saddle or a product over 0.1 eV lower in 8 of 28 repeated cases (by up to 1.19 eV), and to another sort of outcome in 3. On bare oxides alone, it found a lower one in 4 of 7. "], "members": [{"member": "AlCl(CH₃)₂", "note": "F* + AlCl(CH₃)₂ → Cl* + AlF(CH₃)₂. Al goes to a terminal F of the same Hf atom. The Al–F bond is already made at the path's start, and its forming may have a barrier. In r²SCAN+rVV10 this path's own products lie 1.6 eV above the saddle.", "r²SCAN+rVV10": -1.56, "HSE06-D3(BJ)": -1.45, "rev-vdW-DF2": -1.23, "RPBE": -0.14, "ωB97M-V": -1.59}, {"member": "AlCl₂(CH₃)", "note": "F* + AlCl₂(CH₃) → Cl* + AlFCl(CH₃). Al goes to a terminal F of the same Hf atom. In r²SCAN+rVV10 this path's own products lie 1.5 eV above the saddle. Its own record lists a doubt.", "r²SCAN+rVV10": -1.48, "HSE06-D3(BJ)": -1.38, "rev-vdW-DF2": -1.1, "RPBE": 0.01, "ωB97M-V": -1.46}, {"member": "AlCl₃", "note": "F* + AlCl₃ → Cl* + AlFCl₂. Al goes to a terminal F of the same Hf atom. In r²SCAN+rVV10 this path's own products lie 1.5 eV above the saddle.", "r²SCAN+rVV10": -1.47, "HSE06-D3(BJ)": -1.38, "rev-vdW-DF2": -1.08, "RPBE": -0.05, "ωB97M-V": -1.45}], "agreement": {"margin": 0.03, "all methods but RPBE": {"on_each_member's_sign": {"agree": 3, "disagree": 0}, "on_each_pair's_order": {"agree": 2, "disagree": 0, "too_close_to_tell": 1}}, "all methods": {"on_each_member's_sign": {"agree": 2, "disagree": 0, "too_close_to_tell": 1}, "on_each_pair's_order": {"agree": 2, "disagree": 0, "too_close_to_tell": 1}}, "HSE06-D3(BJ) against r²SCAN+rVV10": {"on_each_member's_sign": {"agree": 3, "disagree": 0}, "on_each_pair's_order": {"agree": 2, "disagree": 0, "too_close_to_tell": 1}, "mean_difference": 0.1, "mean_absolute_difference_as_percent_of_the_mean_size": 6.7, "mean_absolute_difference_in_changes_between_members_as_percent_of_their_mean_size": 22.2}, "rev-vdW-DF2 against r²SCAN+rVV10": {"on_each_member's_sign": {"agree": 3, "disagree": 0}, "on_each_pair's_order": {"agree": 2, "disagree": 0, "too_close_to_tell": 1}, "mean_difference": 0.367, "mean_absolute_difference_as_percent_of_the_mean_size": 24.4, "mean_absolute_difference_in_changes_between_members_as_percent_of_their_mean_size": 66.7}, "ωB97M-V against r²SCAN+rVV10": {"on_each_member's_sign": {"agree": 3, "disagree": 0}, "on_each_pair's_order": {"agree": 2, "disagree": 0, "too_close_to_tell": 1}, "mean_difference": 0.00333, "mean_absolute_difference_as_percent_of_the_mean_size": 1.6, "mean_absolute_difference_in_changes_between_members_as_percent_of_their_mean_size": 55.6}, "RPBE against r²SCAN+rVV10": {"on_each_member's_sign": {"agree": 2, "disagree": 0, "too_close_to_tell": 1}, "on_each_pair's_order": {"agree": 2, "disagree": 0, "too_close_to_tell": 1}, "mean_difference": 1.44, "mean_absolute_difference_as_percent_of_the_mean_size": 96.0, "mean_absolute_difference_in_changes_between_members_as_percent_of_their_mean_size": 77.8}}}, {"quantity": "the adsorption energy, in eV", "methods_and_checks": ["A model of a step in thermal atomic layer etching. Materials and reagents are varied systematically, so this pair needn't be a known or workable etch. A star marks what is bound to the surface. Each gas is the one written molecule, though some would condense or form dimers, as those of Al and Ga do strongly. Plane-wave PAW DFT on slabs in the DFT code, with no zero-point terms. A learned potential proposed the structures, r²SCAN+rVV10 converged them, and any other method is a single point on those. This sort missed our check against the temperatures at which chlorosilanes begin to exchange Cl for F on fluoride powders, which tests only an order. Over 14 cases, the path's highest point over the free reagent in r²SCAN+rVV10 put 16 of 22 like pairs (73%) in the measured order, where the mark was 75% and chance gives 50%. No other reagent or sort of surface was tested. Si(CH₃)₄, which doesn't react, lay above SiCl₄ on 5 of the 5 fluorides that have both values, where the mark was 5 of 6. No single step's measured barrier was found. RPBE has no dispersion term, so can put a state that dispersion binds, as it does a large adsorbed molecule, far too high. The methods' agreement is therefore also counted without it. A search with twice the effort and another seed led DFT to a highest saddle or a product over 0.1 eV lower in 8 of 28 repeated cases (by up to 1.19 eV), and to another sort of outcome in 3. On bare oxides alone, it found a lower one in 4 of 7. "], "members": [{"member": "AlCl(CH₃)₂", "note": "F* + AlCl(CH₃)₂ → Cl* + AlF(CH₃)₂. The gas is bound as an adduct, by its Al to the surface's F.", "r²SCAN+rVV10": -1.85, "HSE06-D3(BJ)": -1.74, "rev-vdW-DF2": -1.45, "RPBE": -0.3, "ωB97M-V": -1.82}, {"member": "AlCl₂(CH₃)", "note": "F* + AlCl₂(CH₃) → Cl* + AlFCl(CH₃). The gas is bound as an adduct, by its Al to the surface's F. A ligand has all but passed to the surface. Its own record lists a doubt.", "r²SCAN+rVV10": -1.9, "HSE06-D3(BJ)": -1.72, "rev-vdW-DF2": -1.41, "RPBE": -0.03, "ωB97M-V": -1.88}, {"member": "AlCl₃", "note": "F* + AlCl₃ → Cl* + AlFCl₂. The gas is bound as an adduct, by its Al to the surface's F.", "r²SCAN+rVV10": -1.8, "HSE06-D3(BJ)": -1.71, "rev-vdW-DF2": -1.42, "RPBE": -0.39, "ωB97M-V": -1.79}], "agreement": {"margin": 0.03, "all methods but RPBE": {"on_each_member's_sign": {"agree": 3, "disagree": 0}, "on_each_pair's_order": {"agree": 0, "disagree": 1, "too_close_to_tell": 2}}, "all methods": {"on_each_member's_sign": {"agree": 2, "disagree": 0, "too_close_to_tell": 1}, "on_each_pair's_order": {"agree": 0, "disagree": 3}}, "HSE06-D3(BJ) against r²SCAN+rVV10": {"on_each_member's_sign": {"agree": 3, "disagree": 0}, "on_each_pair's_order": {"agree": 0, "disagree": 0, "too_close_to_tell": 3}, "mean_difference": 0.127, "mean_absolute_difference_as_percent_of_the_mean_size": 6.8, "mean_absolute_difference_in_changes_between_members_as_percent_of_their_mean_size": 90.0}, "rev-vdW-DF2 against r²SCAN+rVV10": {"on_each_member's_sign": {"agree": 3, "disagree": 0}, "on_each_pair's_order": {"agree": 0, "disagree": 1, "too_close_to_tell": 2}, "mean_difference": 0.423, "mean_absolute_difference_as_percent_of_the_mean_size": 22.9, "mean_absolute_difference_in_changes_between_members_as_percent_of_their_mean_size": 110.0}, "ωB97M-V against r²SCAN+rVV10": {"on_each_member's_sign": {"agree": 3, "disagree": 0}, "on_each_pair's_order": {"agree": 2, "disagree": 0, "too_close_to_tell": 1}, "mean_difference": 0.02, "mean_absolute_difference_as_percent_of_the_mean_size": 1.1, "mean_absolute_difference_in_changes_between_members_as_percent_of_their_mean_size": 20.0}, "RPBE against r²SCAN+rVV10": {"on_each_member's_sign": {"agree": 2, "disagree": 0, "too_close_to_tell": 1}, "on_each_pair's_order": {"agree": 0, "disagree": 3}, "mean_difference": 1.61, "mean_absolute_difference_as_percent_of_the_mean_size": 87.0, "mean_absolute_difference_in_changes_between_members_as_percent_of_their_mean_size": 460.0}}}, {"quantity": "the reaction energy, in eV", "methods_and_checks": ["A model of a step in thermal atomic layer etching. Materials and reagents are varied systematically, so this pair needn't be a known or workable etch. A star marks what is bound to the surface. Each gas is the one written molecule, though some would condense or form dimers, as those of Al and Ga do strongly. Plane-wave PAW DFT on slabs in the DFT code, with no zero-point terms. A learned potential proposed the structures, r²SCAN+rVV10 converged them, and any other method is a single point on those. This sort missed our check against the temperatures at which chlorosilanes begin to exchange Cl for F on fluoride powders, which tests only an order. Over 14 cases, the path's highest point over the free reagent in r²SCAN+rVV10 put 16 of 22 like pairs (73%) in the measured order, where the mark was 75% and chance gives 50%. No other reagent or sort of surface was tested. Si(CH₃)₄, which doesn't react, lay above SiCl₄ on 5 of the 5 fluorides that have both values, where the mark was 5 of 6. No single step's measured barrier was found. RPBE has no dispersion term, so can put a state that dispersion binds, as it does a large adsorbed molecule, far too high. The methods' agreement is therefore also counted without it. A search with twice the effort and another seed led DFT to a highest saddle or a product over 0.1 eV lower in 8 of 28 repeated cases (by up to 1.19 eV), and to another sort of outcome in 3. On bare oxides alone, it found a lower one in 4 of 7. "], "members": [{"member": "AlCl(CH₃)₂", "note": "F* + AlCl(CH₃)₂ → Cl* + AlF(CH₃)₂.", "r²SCAN+rVV10": 0.02, "HSE06-D3(BJ)": 0.0, "rev-vdW-DF2": 0.01, "RPBE": 0.15, "ωB97M-V": 0.01}, {"member": "AlCl₂(CH₃)", "note": "F* + AlCl₂(CH₃) → Cl* + AlFCl(CH₃). Its own record lists a doubt.", "r²SCAN+rVV10": 0.0, "HSE06-D3(BJ)": -0.02, "rev-vdW-DF2": -0.01, "RPBE": 0.13, "ωB97M-V": -0.01}, {"member": "AlCl₃", "note": "F* + AlCl₃ → Cl* + AlFCl₂.", "r²SCAN+rVV10": 0.0, "HSE06-D3(BJ)": -0.01, "rev-vdW-DF2": 0.01, "RPBE": 0.14, "ωB97M-V": 0.0}], "agreement": {"margin": 0.03, "all methods but RPBE": {"on_each_member's_sign": {"agree": 0, "disagree": 0, "too_close_to_tell": 3}, "on_each_pair's_order": {"agree": 0, "disagree": 0, "too_close_to_tell": 3}}, "all methods": {"on_each_member's_sign": {"agree": 0, "disagree": 0, "too_close_to_tell": 3}, "on_each_pair's_order": {"agree": 0, "disagree": 0, "too_close_to_tell": 3}}, "HSE06-D3(BJ) against r²SCAN+rVV10": {"on_each_member's_sign": {"agree": 0, "disagree": 0, "too_close_to_tell": 3}, "on_each_pair's_order": {"agree": 0, "disagree": 0, "too_close_to_tell": 3}, "mean_difference": -0.0167, "mean_absolute_difference_as_percent_of_the_mean_size": null, "mean_absolute_difference_in_changes_between_members_as_percent_of_their_mean_size": null}, "rev-vdW-DF2 against r²SCAN+rVV10": {"on_each_member's_sign": {"agree": 0, "disagree": 0, "too_close_to_tell": 3}, "on_each_pair's_order": {"agree": 0, "disagree": 0, "too_close_to_tell": 3}, "mean_difference": -0.00333, "mean_absolute_difference_as_percent_of_the_mean_size": null, "mean_absolute_difference_in_changes_between_members_as_percent_of_their_mean_size": null}, "ωB97M-V against r²SCAN+rVV10": {"on_each_member's_sign": {"agree": 0, "disagree": 0, "too_close_to_tell": 3}, "on_each_pair's_order": {"agree": 0, "disagree": 0, "too_close_to_tell": 3}, "mean_difference": -0.00667, "mean_absolute_difference_as_percent_of_the_mean_size": null, "mean_absolute_difference_in_changes_between_members_as_percent_of_their_mean_size": null}, "RPBE against r²SCAN+rVV10": {"on_each_member's_sign": {"agree": 0, "disagree": 0, "too_close_to_tell": 3}, "on_each_pair's_order": {"agree": 0, "disagree": 0, "too_close_to_tell": 3}, "mean_difference": 0.133, "mean_absolute_difference_as_percent_of_the_mean_size": null, "mean_absolute_difference_in_changes_between_members_as_percent_of_their_mean_size": null}}}]}